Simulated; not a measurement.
{"formula": "Au2MnGe", "space_group": "Pmma", "property": "Bader charges", "method": {"name": "r²SCAN, with Bader's analysis of the density", "program": "our DFT code", "known_error": "In our tests on over 100 crystals, our DFT code's and VASP's mean charges of an element differed by 0.01 e in the median, and by about 0.3 e at most, in perchlorates, where our DFT code's match a calculation with all the electrons."}, "notes": ["A Bader charge is not an oxidation state: in a salt it's usually smaller, and in an alloy it also counts how the atoms share the space.", "Our own script averages the atoms' charges, and gives any maximum of the density on a bond between two like atoms of a non-metal or metalloid to those atoms.", "Electrons between the atoms, as in an electride, count as an atom's unless the density has a maximum there.", "The values leave out spin–orbit coupling.", "The remaining notes are on the crystal's structure and ground state.", "r²SCAN can give a metal moments that are too large, or that the real one lacks, and can choose the wrong order."], "caution": "The crystal's structure or ground state is in some doubt; see the notes after the results.", "values": {"mean_charges_e": {"Au": -0.56, "Mn": 0.99, "Ge": 0.14}, "mean_basin_volumes_Å3": {"Au": 21.1, "Mn": 11.1, "Ge": 17.6}}, "structure": {"cell": {"a": 7.244, "b": 3.059, "c": 6.403}, "sites": [["Au", "4i", 0.0565, 0, 0.2152], ["Mn", "2f", 0.25, 0.5, 0.9128], ["Ge", "2e", 0.25, 0, 0.5624]], "relaxed_in": "r²SCAN", "starting_structure": "a calculated one from the Alexandria database"}, "ground_state": {"method": "r²SCAN", "program": "our DFT code", "energy_above_hull_meV_per_atom": 113, "magnetic_order": "antiferromagnetic", "kind_of_order_is_decided_in_this_method": false}, "notes_on_the_results": {"notes": ["The remaining notes are on the crystal's structure and ground state.", "The magnetic order is undecided, since the lowest states are too close to rank with confidence."]}, "run_times": {"this_property": ["Our DFT code, r²SCAN single point with Bader charges (16 atoms, 312 k-points, spin-polarised): 56 s on 16 vCPUs (AMD EPYC)."]}}